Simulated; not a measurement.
{"formula": "Sc2NiSn6", "space_group": "Cmmm", "property": "electric field gradients and quadrupole couplings", "method": {"name": "r²SCAN", "program": "our DFT code", "known_error": "In our tests on 74 crystals, 83 quadrupole couplings of various elements lay typically 10% from the measured ones, and within 25% four times in five, though small ones can be far off."}, "notes": ["The gradients are for atoms at rest. Vzz is the tensor's principal value of largest size. A coupling is the size of eQVzz/h, for the isotope's tabulated quadrupole moment Q (Stone, IAEA, INDC(NDS)-0833, 2021). A site's number counts its element's sites in the structure's order.", "Spin–orbit coupling is left out, which can move the gradients at and beside Sn. In our tests it moved some heavy elements' by next to nothing, and Bi's in Bi₂Se₃ by over half.", "The gradient at Ni is less sure than the known error says. In our repeats of gradients over 0.3 × 10²¹ V/m² that passed our other checks, our DFT code's and VASP's sizes differed by over a quarter at 17 of 48 sites of Ni and 12 of 44 of Ir, against 4% of all others.", "The remaining notes are on the crystal's structure and ground state.", "r²SCAN puts grey tin, the reference for Sn, about 0.1 eV per atom too far below white tin, the metal (against the real difference in Mehl et al., arXiv:2010.07168). So a metal's formation energy can be about 0.1 eV too high for each Sn atom, as our fit to measured intermetallics also finds, with a wide scatter. That changes its energy above the hull only where elemental Sn is a competing phase."], "caution": "Some of these results are doubtful; see the notes after them.", "values": {"sites": {"Sc": {"Vzz_1e21_V_per_m2": -0.35, "asymmetry": 0.89, "Vzz_axis": "along b", "isotope": "45Sc", "quadrupole_coupling_size_MHz": 1.88, "highest_NQR_line_MHz": 0.368}, "Ni": {"Vzz_1e21_V_per_m2": -1.54, "asymmetry": 0.22, "isotope": "61Ni", "quadrupole_coupling_size_MHz": 6.03, "highest_NQR_line_MHz": 3.04}, "Sn1": {"Vzz_1e21_V_per_m2": 4.49, "asymmetry": 0.96}, "Sn2": {"Vzz_1e21_V_per_m2": 5.34, "asymmetry": 0.78}, "Sn3": {"Vzz_1e21_V_per_m2": 15.1, "asymmetry": 0.79}}}, "structure": {"cell": {"a": 4.27, "b": 22.048, "c": 4.283}, "sites": [["Sc", "4i", 0, 0.1781, 0], ["Ni", "2c", 0.5, 0, 0.5], ["Sn", "4i", 0, 0.4278, 0], ["Sn", "4j", 0, 0.0725, 0.5], ["Sn", "4j", 0, 0.2952, 0.5]], "relaxed_in": "r²SCAN", "starting_structure": "a calculated one, made by putting other elements into a structure from the Materials Project or the Crystallography Open Database and relaxing it with the learned potential PET-OMat"}, "ground_state": {"method": "r²SCAN", "program": "our DFT code", "energy_above_hull_meV_per_atom": 9, "magnetic_order": "none"}, "notes_on_the_results": {"notes": ["At Sc, a coarser mesh of k-points changes the gradient by 7%.", "At Ni, Sn1, Sn2 and Sn3, a coarser mesh of k-points may change the gradient by up to a quarter, or by 0.04 × 10²¹ V/m² where it is small.", "Where the asymmetry is near 1, Vzz's sign and axis say little."]}, "run_times": {"this_property": ["Our DFT code, r²SCAN single point with electric field gradients, 2 runs (9 atoms): 15 s (900 k-points) and 26 s (1,920 k-points) on 16 vCPUs (AMD EPYC)."]}}